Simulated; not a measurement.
{"material": "Pmn2₁ TaIrTe₄(001) on Ccce AuSn₄(001)", "family": "joints between two conductors", "design": {"substrate": "AuSn4", "film": "TaIrTe4", "fit": 1}, "method": "One abrupt interface between two stoichiometric slabs in vacuum, at 0 K, with the film strained to the substrate. Indices are on the axes of each space group's standard setting. Each crystal was relaxed beforehand in r²SCAN+rVV10 in VASP. The learned potential PET-MAD ranked its faces and endings, and with D3 chose the arrangement, and but for magnetic metals and some other magnets set the film's thinning and inner displacements and each slab's far face, which DFT holds as they are. r²SCAN+rVV10 in our DFT code (PAW, 480 eV, dipole correction) relaxed up to 6 Å on each side of the interface, and the same atoms of each slab alone, for up to three pairs of endings. The values are those of the pair with the highest work of separation less the cost of its two cuts, which is the potential's less what the bare slabs gain in DFT.", "check_against_measurements": {"summary": "The works were compared with published values for 30 pairs. The 6 pairs of solid elements, whose values rest on estimated surface energies, were 0.27 J/m² off (root mean square), but the 24 of a metal on a carbide, nitride or boride, mostly measured as liquid drops and then raised by 28% (the median by which the solid metals' calculated surface energies exceed their liquids' measured surface tensions), were 1.3 J/m² too high on average, and their differences hardly beat predicting none (1.15 against 1.26 J/m²). The work functions of 41 faces, nearly all of elements, were 0.31 eV off, and 0.11 eV too low on average. Works between other compounds, and the distance, are unchecked. About a fifth of the library was added after this comparison: most of its magnets, ordered alloys and semimetals, every crystal of over 24 atoms, and those with Pr, Nd or a noble gas.", "properties": {"work of separation": {"bar": "missed, with an error in a change of 1.18 J/m², against a bar of 0.45 and 1.44 for predicting no change", "least_change_taken_as_resolved": "1.45 J/m²"}, "contact potential": {"bar": "missed, with an error in a change of 0.41 eV, against a bar of 0.30 and 0.82 for predicting no change", "least_change_taken_as_resolved": "0.45 eV"}}}, "warnings": ["Nothing tests how far the two crystals would react in time, or whether this interface could be grown. Other faces, endings or oxygen contents can give very different values."], "caution": "Some of these results are doubtful; see the notes after them.", "substrate": {"formula": "AuSn4", "space_group": "Ccce", "lattice_lengths_A": [6.533, 11.803, 6.516], "face": "(001)", "cells_in_the_ending": 1, "outer_planes_before_relaxing": "Sn₂, Au at 1.1 Å, Sn₂ at 2.2 Å", "on_the_relaxed_bare_face": "each element's outermost atom lies at a depth of 0.0 Å for Sn and 1.5 Å for Au", "bare_work_function_eV": 4.32}, "film": {"formula": "TaIrTe4", "space_group": "Pmn2_1", "lattice_lengths_A": [3.817, 12.539, 13.399], "face": "(001)", "cells_in_the_ending": 1, "outer_planes_before_relaxing": "Te₂, Te₂ at 0.6 Å, Ta₂Ir₂ at 2.0 Å", "on_the_relaxed_bare_face": "each element's outermost atom lies at a depth of 0.0 Å for Te, 1.8 Å for Ta and 1.9 Å for Ir", "note": "The lattice lengths are the unstrained crystal's, and the bare levels the strained film's.", "bare_work_function_eV": 4.61}, "fit": "3 cells of TaIrTe₄(001) on 4 of AuSn₄(001), with [100] along [010], in 154.2 Å² and 152 atoms; the film is strained by +4.2% and +3.1% in the plane and −3.2% along its normal", "values": {"work_of_separation_J_per_m2": 0.46, "shortest_distance_across_A": 3.08, "contact_potential_eV": 0.28}, "standard_errors": {"contact_potential_eV": 0.08}, "definitions": {"work_of_separation_J_per_m2": "The energy to part the interface into two relaxed slabs, with the film still strained.", "shortest_distance_across_A": "The shortest distance between an atom of the substrate and one of the film.", "contact_potential_eV": "The film's work function less the substrate's, on the bare faces that join.", "standard_errors": "Rough allowances for tied endings, a field in a slab, charge in r²SCAN's bands or a semimetal's gap on the k-mesh. They aren't statistical, and leave out the method's own error."}, "search": ["the learned potential PET-MAD, with D3's dispersion, relaxed 32 placings, and has a work of separation of 0.52 J/m² for this one", "AuSn₄ ends, before relaxing and in one cell of its face, in Sn₂, Au at 1.1 Å, Sn₂ at 2.2 Å", "TaIrTe₄ ends, before relaxing and in one cell of its face, in Te₂, Te₂ at 0.6 Å, Ta₂Ir₂ at 2.0 Å"], "other_endings": [], "bonding": "shortest distance across 3.08 Å (Te–Sn, the film's atom first); contacts within 1.17 times their covalent radii and 0.7 Å of both atoms' shortest: Te–Sn 3.2 per nm² at 3.08–3.24 Å", "structure": {"cell_A": [[0.0, 11.803, 0.0], [-13.065, 0.0, 0.0], [0.0, 0.0, 38.4]], "symbols": "Sn Sn Au Sn Sn Sn Sn Au Sn Sn Sn Sn Au Sn Sn Sn Sn Au Sn Sn Sn Sn Au Sn Sn Sn Sn Au Sn Sn Sn Sn Au Sn Sn Sn Sn Au Sn Sn Sn Sn Au Sn Sn Sn Sn Au Sn Sn Sn Sn Au Sn Sn Sn Sn Au Sn Sn Sn Sn Au Sn Sn Sn Sn Au Sn Sn Sn Sn Au Sn Sn Sn Sn Au Sn Sn Te Te Te Te Ta Ir Ir Ta Te Te Te Te Te Te Te Te Ta Ir Ir Ta Te Te Te Te Te Te Te Te Ta Ir Ir Ta Te Te Te Te Te Te Te Te Ta Ir Ir Ta Te Te Te Te Te Te Te Te Ta Ir Ir Ta Te Te Te Te Te Te Te Te Ta Ir Ir Ta Te Te Te Te", "substrate_atoms": 80, "positions_from_the_learned_potential_A": [[-4.52, 7.29, 7.06], [-5.27, 10.41, 7.07], [-6.53, 5.91, 8.28], [-8.78, 7.46, 8.98], [-1.02, 10.26, 8.98], [-5.36, 7.48, 10.24], [-4.44, 10.23, 10.24], [-9.8, 5.9, 11.26], [-7.6, 7.45, 12.33], [-2.2, 10.26, 12.33], [-4.33, 7.45, 13.42], [-5.46, 10.26, 13.42], [-6.51, 5.91, 14.49], [-8.62, 7.51, 15.45], [-1.11, 10.21, 15.51], [-5.47, 7.6, 16.71], [-4.16, 10.38, 17.02], [-9.8, 5.97, 17.43], [-7.71, 7.21, 18.72], [-1.66, 10.24, 18.88], [-1.25, 1.39, 7.06], [-2.0, 4.51, 7.07], [-3.26, 0.01, 8.28], [-5.51, 1.56, 8.98], [-10.82, 4.35, 8.98], [-2.09, 1.58, 10.24], [-1.17, 4.33, 10.24], [-6.53, 0.0, 11.26], [-4.33, 1.55, 12.33], [-12.0, 4.36, 12.33], [-1.07, 1.55, 13.42], [-2.2, 4.36, 13.42], [-3.23, 11.78, 14.56], [-5.37, 1.56, 15.37], [-10.98, 4.3, 15.56], [-2.22, 1.5, 16.87], [-1.13, 4.33, 16.69], [-6.46, 0.08, 17.46], [-4.71, 1.88, 18.5], [-12.0, 4.79, 18.68], [-11.05, 7.29, 7.06], [-11.8, 10.41, 7.07], [-13.06, 5.91, 8.28], [-2.24, 7.46, 8.98], [-7.55, 10.26, 8.98], [-11.89, 7.48, 10.24], [-10.97, 10.23, 10.24], [-3.27, 5.9, 11.26], [-1.07, 7.45, 12.33], [-8.73, 10.26, 12.33], [-10.87, 7.45, 13.42], [-12.0, 10.26, 13.42], [-13.05, 5.9, 14.5], [-2.11, 7.48, 15.46], [-7.61, 10.24, 15.52], [-12.02, 7.56, 16.77], [-10.69, 10.33, 16.99], [-3.28, 5.97, 17.48], [-1.22, 7.23, 18.78], [-8.17, 10.25, 18.78], [-7.78, 1.39, 7.06], [-8.53, 4.51, 7.07], [-9.79, 0.01, 8.28], [-12.04, 1.56, 8.98], [-4.28, 4.35, 8.98], [-8.62, 1.58, 10.24], [-7.71, 4.33, 10.24], [-0.0, 0.0, 11.26], [-10.87, 1.55, 12.33], [-5.46, 4.36, 12.33], [-7.6, 1.55, 13.42], [-8.73, 4.36, 13.42], [-9.77, 11.77, 14.55], [-11.92, 1.53, 15.38], [-4.42, 4.33, 15.56], [-8.78, 1.5, 16.84], [-7.69, 4.31, 16.62], [-13.01, 11.8, 17.45], [-11.28, 1.81, 18.47], [-5.52, 4.85, 18.66], [-7.26, 4.66, 31.34], [-0.93, 4.65, 31.31], [-10.59, 2.69, 30.86], [-4.09, 2.69, 30.76], [-7.93, 2.69, 29.5], [-1.65, 2.69, 29.54], [-5.36, 4.66, 29.41], [-12.13, 4.66, 29.43], [-2.92, 4.66, 28.24], [-9.47, 4.66, 28.08], [-6.04, 2.69, 27.64], [-12.82, 2.69, 27.6], [-2.6, 2.69, 24.99], [-8.85, 2.68, 24.85], [-12.23, 4.64, 24.39], [-5.7, 4.66, 24.34], [-1.81, 4.51, 23.11], [-8.13, 4.65, 23.11], [-4.45, 2.69, 23.01], [-10.71, 2.71, 22.94], [-6.87, 2.7, 21.76], [-0.28, 2.71, 21.53], [-3.72, 4.64, 21.28], [-9.96, 4.66, 21.12], [-7.26, 8.59, 31.34], [-0.93, 8.59, 31.31], [-10.59, 6.62, 30.86], [-4.09, 6.62, 30.76], [-7.93, 6.63, 29.5], [-1.65, 6.62, 29.54], [-5.36, 8.59, 29.41], [-12.13, 8.6, 29.43], [-2.92, 8.59, 28.24], [-9.47, 8.6, 28.08], [-6.04, 6.63, 27.64], [-12.82, 6.63, 27.6], [-2.54, 6.58, 24.9], [-8.87, 6.64, 24.86], [-12.3, 8.59, 24.37], [-5.73, 8.6, 24.3], [-1.95, 8.6, 23.13], [-8.19, 8.6, 23.07], [-4.45, 6.63, 22.99], [-10.73, 6.61, 22.97], [-6.9, 6.64, 21.79], [-0.38, 6.63, 21.68], [-3.77, 8.58, 21.18], [-10.12, 8.58, 21.12], [-7.26, 0.73, 31.34], [-0.93, 0.72, 31.31], [-10.59, 10.56, 30.86], [-4.09, 10.56, 30.76], [-7.93, 10.56, 29.5], [-1.65, 10.56, 29.54], [-5.36, 0.73, 29.41], [-12.13, 0.73, 29.43], [-2.92, 0.72, 28.24], [-9.47, 0.73, 28.08], [-6.04, 10.56, 27.64], [-12.82, 10.56, 27.6], [-2.56, 10.63, 24.87], [-8.89, 10.56, 24.84], [-12.25, 0.75, 24.36], [-5.72, 0.7, 24.31], [-1.83, 0.89, 23.08], [-8.16, 0.73, 23.07], [-4.48, 10.55, 22.95], [-10.77, 10.54, 22.97], [-6.93, 10.55, 21.75], [-0.42, 10.57, 21.67], [-3.75, 0.72, 21.23], [-10.04, 0.69, 21.12]], "relaxed_positions_A": [[-4.52, 7.29, 7.06], [-5.27, 10.41, 7.07], [-6.53, 5.91, 8.28], [-8.78, 7.46, 8.98], [-1.02, 10.26, 8.98], [-5.36, 7.48, 10.24], [-4.44, 10.23, 10.24], [-9.8, 5.9, 11.26], [-7.6, 7.45, 12.33], [-2.2, 10.26, 12.33], [-4.33, 7.45, 13.42], [-5.46, 10.26, 13.42], [-6.5, 5.91, 14.46], [-8.61, 7.54, 15.43], [-1.1, 10.22, 15.47], [-5.46, 7.65, 16.67], [-4.11, 10.46, 17.08], [-9.83, 5.97, 17.35], [-7.74, 7.16, 18.67], [-1.6, 10.16, 18.89], [-1.25, 1.39, 7.06], [-2.0, 4.51, 7.07], [-3.26, 0.01, 8.28], [-5.51, 1.56, 8.98], [-10.82, 4.35, 8.98], [-2.09, 1.58, 10.24], [-1.17, 4.33, 10.24], [-6.53, 0.0, 11.26], [-4.33, 1.55, 12.33], [-12.0, 4.36, 12.33], [-1.07, 1.55, 13.42], [-2.2, 4.36, 13.42], [-3.25, 11.79, 14.55], [-5.38, 1.6, 15.38], [-11.0, 4.3, 15.5], [-2.27, 1.47, 16.9], [-1.14, 4.32, 16.64], [-6.47, 0.08, 17.45], [-4.76, 1.89, 18.51], [-11.99, 4.82, 18.62], [-11.05, 7.29, 7.06], [-11.8, 10.41, 7.07], [-13.06, 5.91, 8.28], [-2.24, 7.46, 8.98], [-7.55, 10.26, 8.98], [-11.89, 7.48, 10.24], [-10.97, 10.23, 10.24], [-3.27, 5.9, 11.26], [-1.07, 7.45, 12.33], [-8.73, 10.26, 12.33], [-10.87, 7.45, 13.42], [-12.0, 10.26, 13.42], [-13.07, 5.91, 14.48], [-2.13, 7.5, 15.46], [-7.59, 10.25, 15.48], [-12.04, 7.6, 16.7], [-10.67, 10.4, 17.02], [-3.29, 5.98, 17.46], [-1.18, 7.17, 18.77], [-8.15, 10.17, 18.71], [-7.78, 1.39, 7.06], [-8.53, 4.51, 7.07], [-9.79, 0.01, 8.28], [-12.04, 1.56, 8.98], [-4.28, 4.35, 8.98], [-8.62, 1.58, 10.24], [-7.71, 4.33, 10.24], [-0.0, 0.0, 11.26], [-10.87, 1.55, 12.33], [-5.46, 4.36, 12.33], [-7.6, 1.55, 13.42], [-8.73, 4.36, 13.42], [-9.77, 11.77, 14.54], [-11.94, 1.53, 15.38], [-4.4, 4.35, 15.5], [-8.83, 1.44, 16.87], [-7.72, 4.27, 16.53], [-13.04, 11.79, 17.46], [-11.33, 1.83, 18.47], [-5.54, 4.88, 18.6], [-7.27, 4.65, 31.45], [-0.94, 4.64, 31.42], [-10.6, 2.68, 30.96], [-4.1, 2.68, 30.86], [-7.94, 2.68, 29.61], [-1.66, 2.68, 29.65], [-5.36, 4.65, 29.52], [-12.14, 4.65, 29.53], [-2.92, 4.64, 28.35], [-9.48, 4.65, 28.18], [-6.05, 2.68, 27.75], [-12.83, 2.68, 27.7], [-2.59, 2.68, 25.0], [-8.85, 2.67, 24.86], [-12.22, 4.65, 24.43], [-5.69, 4.64, 24.37], [-1.81, 4.59, 23.17], [-8.11, 4.63, 23.14], [-4.45, 2.67, 23.04], [-10.71, 2.71, 22.97], [-6.86, 2.69, 21.78], [-0.3, 2.71, 21.61], [-3.7, 4.64, 21.32], [-9.96, 4.66, 21.14], [-7.27, 8.58, 31.45], [-0.94, 8.58, 31.42], [-10.6, 6.61, 30.96], [-4.1, 6.61, 30.86], [-7.94, 6.61, 29.61], [-1.66, 6.61, 29.65], [-5.36, 8.58, 29.52], [-12.14, 8.59, 29.53], [-2.92, 8.58, 28.35], [-9.48, 8.58, 28.18], [-6.05, 6.61, 27.75], [-12.83, 6.62, 27.7], [-2.57, 6.58, 24.98], [-8.85, 6.62, 24.87], [-12.28, 8.56, 24.41], [-5.73, 8.58, 24.34], [-1.92, 8.57, 23.18], [-8.15, 8.58, 23.08], [-4.45, 6.61, 23.05], [-10.7, 6.59, 22.99], [-6.88, 6.61, 21.81], [-0.36, 6.63, 21.72], [-3.76, 8.57, 21.25], [-10.07, 8.58, 21.16], [-7.27, 0.71, 31.45], [-0.94, 0.71, 31.42], [-10.6, 10.55, 30.96], [-4.1, 10.54, 30.86], [-7.94, 10.55, 29.61], [-1.66, 10.54, 29.65], [-5.36, 0.71, 29.52], [-12.14, 0.72, 29.53], [-2.92, 0.71, 28.35], [-9.48, 0.72, 28.18], [-6.05, 10.55, 27.75], [-12.83, 10.55, 27.7], [-2.58, 10.59, 24.94], [-8.86, 10.55, 24.85], [-12.24, 0.73, 24.4], [-5.72, 0.7, 24.34], [-1.82, 0.81, 23.14], [-8.12, 0.72, 23.09], [-4.47, 10.53, 23.02], [-10.76, 10.52, 23.01], [-6.9, 10.54, 21.78], [-0.41, 10.54, 21.71], [-3.71, 0.7, 21.28], [-10.02, 0.69, 21.16]], "largest_force_eV_per_A": 0.026}, "notes_on_the_results": {"warnings": ["TaIrTe₄ has few states at its Fermi level, which its faces, strain or doping can therefore move, and it's calculated without spin–orbit coupling. On this k-mesh its slab shows a gap of 0.15 eV, within which that level is unsure, and the standard errors allow half of it."]}, "run_times": ["structure search with the learned potential PET-MAD and D3 (152 atoms): 190 s on 16 vCPUs (Intel Xeon).", "r²SCAN+rVV10 relaxation of a slab in our DFT code, 3 runs (72 to 152 atoms): 124 to 658 s each on 16 vCPUs (Intel Xeon).", "r²SCAN+rVV10 single point of a slab in our DFT code (152 atoms): 542 s on 60 vCPUs (Intel Xeon).", "r²SCAN+rVV10 single point of a slab in our DFT code, 2 runs (72 to 80 atoms): 268 to 322 s each on 16 vCPUs (Intel Xeon)."]}